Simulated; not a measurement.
{"property": "binding of a point defect to a dislocation", "host": "AlSb", "host_structure": "zinc-blende", "dislocation": "90° Shockley partial", "burgers_vector": "1/6⟨112⟩, 2.52 Å long", "line": "⟨110⟩", "glide_plane": "{111}", "core": "Al core", "form": "glide set, with the double-period reconstruction", "defect": "Si in place of Sb", "series": ["Substitutes for Sb, and its vacancy, at the 90° Shockley partial (Al core; double period) in AlSb, by defect", "Si in place of Sb at the dislocations of AlSb, by dislocation"], "definition": "The defect's energy in the perfect crystal less that at its best place found at the core, each over the same cell without it, so that a positive value means attraction. The defect is defined by the atoms added and removed, and may take any shape. The main value has the Fermi level at the middle of each method's own gap, and on each side the charge that HSE06 makes stable there, among those found. The cores' own bands keep their filling.", "cell": "A periodic cell of 576 atoms, 17.5 Å long along the line, has two straight dislocations of opposite sign, joined by a ribbon of intrinsic stacking fault. Each lies 21 Å from the nearest other, and the cell was strained to cancel its mean stress, except along the line. The two cores are chemically unlike, and can carry opposite charges, which shifts each one's electrostatic potential. One dislocation takes the defect.", "method": "Plane-wave PAW DFT in our DFT code, at 0 K, with no vibrations or spin–orbit coupling. Every run has a cutoff of 330 eV (the middle of its fade, and below the program's default for many elements), with our DFT code's larger frozen core for Sb, and Gaussian smearing of 0.01 eV. r²SCAN relaxed the structures, at its own lattice. The values in HSE06 and a dielectric-dependent r²SCAN hybrid (9.7% exact exchange, which is 1/ε∞ in r²SCAN) are single points on those. Each supercell's energy follows our DFT code's search for lower electronic states, magnetic ones included. The reference is a perfect supercell of 576 atoms with the same length along the line. Forces are under 0.02 eV/Å, at the k-point (¼, ¼, ¼). Charged cells have Kumagai and Oba's correction, with r²SCAN's static permittivity (a mean of 11.6), and the two cells are aligned by the potential at the atoms farthest from the cores. A charge counts only where our own test finds its carriers bound to the defect, and not spread through the cell or along a core. A carrier that only a hybrid's own relaxation would trap is missed.", "search": "At the core the learned potential PET-MAD made 64 relaxations, from unlike sites and from random leaps. At each charge of the main search another learned potential relaxed 44 starts. DFT relaxed 27 structures: the lowest of those and some sites picked for their strain or bonding, and at other charges its own lowest and some with a bond opened, and some for their likeness to the crystal's best. The perfect crystal was searched likewise, with 3 in DFT.", "known_errors": "This kind of calculation missed its small check against measurements. In Si, r²SCAN binds neutral O 44% and neutral B 90% more strongly than measured, and neutral Au 53% more weakly, though measurements average over sites. A weaker check of sites, mostly against images of nitride alloys, passed with 9 of 10: in eight cases in GaN, AlN and diamond (four from one experiment) r²SCAN puts the solute on the observed side of the core, as its size alone would, and in GaN it picks the dislocation that gathers more Al, but not the one that gathers more Mg. Binding energies in other hosts, and the charge levels, are unchecked. In 15 repeats, a cell with 1.8 times the atoms changed r²SCAN's binding by 0.025 eV (3%) on average, and by up to 0.08 eV (20%) for a charged dopant in GaAs. In 5, a longer line changed it by 0.016 eV (1%) on average. In 29 random cases, two searches from different seeds, one twice as wide and neither with exchanges of atoms, gave main values within 0.05 eV in 25. For a vacancy and an interstitial in SiC they differed by 0.6 and 0.7 eV (19 and 66%). In 6 cases the energy at some charge differed by over 0.1 eV, so the other charges and the levels are less sure. On 67 bindings in 14 semiconductors, r²SCAN in VASP differed by 0.024 eV (2%) on average, and at most by 0.18 eV (43%), for Cu in InP. That leaves out five in which VASP ended in another spin state, and those in which it gave no value. In 58 tests of r²SCAN, PBEsol and RPBE on small cells, these settings gave forces within 0.5% of those at 600 eV with the default cores.", "doubts": ["A charged defect's binding here includes the electrostatic potential of a charged line, which depends on the distance to the other core, and in a real crystal on its screening.", "Some of these results are doubtful; see the notes after them."], "charge": {"at_the_core": -1, "in_the_perfect_crystal": -1}, "binding_energy_eV": {"r²SCAN": -0.23, "HSE06": -0.23, "dielectric-dependent r²SCAN hybrid": -0.24}, "agreement": "All find repulsion. They span 0.01 eV, or 4% of their mean size.", "by_charge": {"+3": {"r²SCAN at the core": "leaves holes in a band", "r²SCAN in the perfect crystal": "not calculated"}, "+2": {"r²SCAN at the core": "4 Al at 2.38–2.46 Å, 1.0 μB, but not stable while the clean core is neutral, so the core itself may hold these carriers", "r²SCAN in the perfect crystal": "not calculated"}, "+1": {"r²SCAN at the core": "4 Al at 2.39–2.45 Å, 0.0 μB", "r²SCAN in the perfect crystal": "leaves holes in a band"}, "0": {"r²SCAN at the core": "4 Al at 2.44–2.48 Å, 1.0 μB", "r²SCAN in the perfect crystal": "leaves holes in a band"}, "−1": {"r²SCAN at the core": "4 Al at 2.46–2.50 Å, 0.0 μB", "r²SCAN in the perfect crystal": "4 Al at 2.46 Å, 0.0 μB", "binding_eV": {"r²SCAN": -0.23, "HSE06": -0.23}}}, "charge_levels": {"about": "Transitions between the charges that count, in eV above the perfect crystal's valence edge, so with no shallow, hydrogen-like ones. HSE06 has only the charges that r²SCAN makes stable, or nearly so, in or near its gap, at the core or in the crystal. The core's are given only within the window in which the clean core stays neutral, as judged by the clean array's bands and by opening a bond to trap two carriers.", "r²SCAN": {"crystal's_gap": 1.52, "in_the_perfect_crystal": "none found", "window": [0.31, 0.85], "at_the_core": {"+1/0": 0.5, "0/−1": 0.59}, "binding_eV_with_the_Fermi_level_at_the_window's_ends": [0.24, -0.23]}, "HSE06": {"crystal's_gap": 1.79, "in_the_perfect_crystal": "none found", "window": [0.37, 1.15], "at_the_core": {"+1/−1": 0.74}, "binding_eV_with_the_Fermi_level_at_the_window's_ends": [0.5, -0.23]}}, "by_place": {"about": "r²SCAN's binding at each unlike place that it relaxed, with the charge −1 there and in the perfect crystal. It leaves out 1 where the defect didn't hold that charge or the other dislocation changed, which may be lower.", "columns": ["x from the core's middle (Å)", "y", "the clean site's volume (% over the crystal's)", "nearest atoms", "binding (eV)"], "rows": [[12.5, 10.0, 0.1, "4 Al at 2.45–2.46 Å", 0.01, "between the dislocations"], [-2.7, -4.3, 1.3, "4 Al at 2.46–2.50 Å", -0.23], [1.3, -4.2, 4.9, "4 Al at 2.48–2.52 Å", -0.26], [3.7, 2.9, -3.3, "4 Al at 2.41–2.44 Å", -0.27], [-3.7, 2.8, -1.0, "4 Al at 2.42–2.48 Å", -0.27], [4.6, -0.8, -2.9, "4 Al at 2.43–2.46 Å", -0.28], [-4.6, -0.8, -2.9, "4 Al at 2.43–2.47 Å", -0.3], [-2.5, -4.1, 7.0, "4 Al at 2.49–2.56 Å", -0.34], [-0.1, 2.8, -1.5, "4 Al at 2.42–2.47 Å", -0.35], [0.8, -0.7, 2.0, "4 Al at 2.44–2.51 Å", -0.47]]}, "structures_in_r²SCAN": {"about": "Of the main states. Atoms are given in Å from the guest, with z along the line, and at the core y normal to {111}. The crystal's nearest neighbours are 2.68 Å apart. A Löwdin charge depends on its basis, and suits only a comparison of the two places.", "clean_core": {"period_ang": 8.74, "in_8.74_ang_of_line": {"rings_of_3_4_5_or_7_atoms": {"5": 4, "7": 8}, "atoms_without_their_four_usual_neighbours": {"Al bonded to 1 Al and 3 Sb": 4}}, "shortest_and_longest_bonds_ang": {"Al–Sb": [2.62, 2.8], "Al–Al": [2.6, 2.6]}, "least_and_greatest_bond_angle_deg": [91, 136]}, "at_the_core": {"ang_from_the_core's_middle": 5.1, "side": "away from the extra half-plane (stretched)", "clean_site's_Voronoi_volume_percent_over_the_crystal's": 1.3, "clean_site's_neighbours": {"Al": 4}, "electron's_potential_energy_at_the_clean_site_over_the_far_atoms'_eV": 0.12, "nearest_atoms": "4 Al at 2.46–2.50 Å", "ang_off_its_site": 0.0, "host_atoms_that_moved_over_0.3_bonds": 0, "Lowdin_charge_e": -0.35, "moment_added_to_the_cell_muB": 0.0, "charge_correction_eV": 0.05, "atoms": ["Si 0.00 0.00 0.00", "Al 0.09 -2.46 0.00", "Al 2.31 0.87 -0.13", "Al -1.19 0.85 -2.02", "Al -1.14 0.88 2.04", "Sb 1.85 3.52 -0.46", "Sb -2.39 -3.58 0.01", "Sb -3.73 0.00 2.18", "Sb 0.20 0.19 -4.32", "Sb 1.41 -3.50 2.15", "Sb 0.20 0.19 4.33", "Sb 1.41 -3.50 -2.15", "Sb -3.76 -0.03 -2.19", "Sb 4.01 0.10 1.97", "Al -0.62 4.42 0.04", "Sb -1.89 3.49 -2.09", "Sb 3.99 0.11 -2.18", "Sb -1.56 3.57 2.37"]}, "in_the_perfect_crystal": {"nearest_atoms": "4 Al at 2.46 Å", "ang_off_its_site": 0.0, "host_atoms_that_moved_over_0.3_bonds": 0, "Lowdin_charge_e": -0.36, "moment_added_to_the_cell_muB": 0.0, "charge_correction_eV": 0.05, "atoms": ["Si 0.00 0.00 0.00", "Al 2.32 0.82 0.00", "Al 0.00 -2.46 0.00", "Al -1.16 0.82 -2.01", "Al -1.16 0.82 2.01", "Sb 3.75 0.01 2.15", "Sb 1.24 -3.54 2.15", "Sb 2.51 3.52 0.00", "Sb 1.24 -3.54 -2.15", "Sb -1.26 3.52 2.17", "Sb 3.75 0.01 -2.15", "Sb -1.26 3.52 -2.17", "Sb -2.48 -3.54 0.00", "Sb -3.74 0.01 -2.17", "Sb -3.74 0.01 2.17", "Sb -0.02 0.01 4.33", "Sb -0.02 0.01 -4.33"]}}, "notes_on_the_results": {"doubts": ["The defect is hardly bound or is repelled, so the value is only that of the best place tried, 5 Å from the core's middle, and would tend to zero farther out."]}, "run_times": ["r²SCAN relaxation of the host alone in the dipole's cell, with a search for lower electronic states, in our DFT code (576 atoms): 659 s on 32 vCPUs (AMD EPYC).", "a search of a defect's sites and shapes, with the learned potential PET-MAD, 2 runs (576 atoms): 182 to 234 s each on 16 vCPUs (AMD EPYC).", "r²SCAN relaxation of the defect in the dipole's cell, with a search for lower electronic states, in our DFT code, 27 runs (576 atoms): 34 to 208 s each on one H100.", "relaxations with a learned potential, and not DFT, 8 runs (576 atoms): 3 to 8 s each on one shared H100.", "r²SCAN relaxation of the host after the guest has left, in the dipole's cell, with a search for lower electronic states, in our DFT code, 2 runs (576 atoms): 52 to 71 s each on one H100.", "HSE06 single point of the defect in the dipole's cell, with a search for lower electronic states, in our DFT code, 4 runs (576 atoms): 63 to 68 s each on one H100.", "HSE06 single point of the host alone in the dipole's cell, with a search for lower electronic states, in our DFT code (576 atoms): 63 s on one H100.", "r²SCAN relaxation of carriers that the clean core traps, in the dipole's cell, with a search for lower electronic states, in our DFT code, 2 runs (576 atoms): 35 to 84 s each on one H100.", "HSE06 single point of carriers that the clean core traps, in the dipole's cell, with a search for lower electronic states, in our DFT code (576 atoms): 69 s on one H100.", "dielectric-dependent r²SCAN hybrid single point of the defect in the dipole's cell, with a search for lower electronic states, in our DFT code (576 atoms): 91 s on one H100.", "dielectric-dependent r²SCAN hybrid single point of the host alone in the dipole's cell, with a search for lower electronic states, in our DFT code (576 atoms): 90 s on one H100.", "r²SCAN relaxation of the host alone in the perfect supercell, with a search for lower electronic states, in our DFT code (576 atoms): 31 s on one H100.", "r²SCAN relaxation of the defect in the perfect supercell, with a search for lower electronic states, in our DFT code, 3 runs (576 atoms): 34 to 67 s each on one H100.", "HSE06 single point of the defect in the perfect supercell, with a search for lower electronic states, in our DFT code (576 atoms): 67 s on one H100.", "HSE06 single point of the host alone in the perfect supercell, with a search for lower electronic states, in our DFT code (576 atoms): 67 s on one H100.", "dielectric-dependent r²SCAN hybrid single point of the defect in the perfect supercell, with a search for lower electronic states, in our DFT code (576 atoms): 91 s on one H100.", "dielectric-dependent r²SCAN hybrid single point of the host alone in the perfect supercell, with a search for lower electronic states, in our DFT code (576 atoms): 93 s on one H100."]}